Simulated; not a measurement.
{"formula": "Ba3(BO3)P", "space_group": "P6_3/mmc", "property": "point defect", "of": {"defect": "F on O's site"}, "method": {"name": "r²SCAN supercell at one k-point, searched from several starting structures in PBEsol, relaxed in VASP, given its energies by single points in our DFT code, corrected for its size, and set against HSE06's band edges", "program": "VASP 6.6.1 for the supercells' structures, with our DFT code for their energies, our DFT code for the band edges and the permittivity, and pydefect 0.10.1 for the correction", "known_error": "Twenty donors' levels were 0.15 eV from measured ones on average, but the seven deeper than 0.1 eV were 0.4 off and the worst 1.4; formation energies were 0.5 eV off for Schottky and Frenkel pairs, nearly all in halides, and a like calculation of neutral oxygen vacancies was 0.8 eV off. All those tests but the oxygen vacancies' had VASP's energies for the supercells, and not our DFT code's. The cells weren't relaxed again in our DFT code, which would usually change the energies only slightly."}, "notes": ["Charges from +1 to −1 were calculated, in a supercell of 48 atoms whose images lie 9.6 Å apart. There, at one mean-value k-point, away from Γ, VASP relaxed ten defect structures with PBEsol, and then, with r²SCAN, the best at each charge that the defect held. A relaxation stops, often at its first step in the second functional, once it is predicted to gain under 4 meV more in the first or 8 meV in the second, and that gain is counted. One that runs out of steps may have up to 50 meV left. The size correction (after Kumagai and Oba) uses a static permittivity of 14.5 to 15.4 by axis.", "F₂ and O₂ are taken as no richer than at 1000 K and 1 bar, and all else is at 0 K.", "Only the nearest neighbours are listed, so longer bonds may be left out.", "The remaining notes are on the crystal's structure and ground state.", "The gap in r²SCAN is typically 20 to 30% too narrow, by our tests."], "structure": {"cell": {"a": 5.515, "c": 13.615}, "sites": [["Ba", "2b", 0, 0, 0.25], ["Ba", "4f", "1/3", "2/3", 0.5989], ["B", "2c", "1/3", "2/3", 0.25], ["P", "2a", 0, 0, 0], ["O", "6h", 0.4785, 0.957, 0.25]], "relaxed_in": "r²SCAN", "starting_structure": "a measured one from the Crystallography Open Database"}, "values": {"host_band_gap_eV": 2.27, "stable_charges": [1, -1], "transition_levels": [{"charges": "+1/-1", "above_valence_band_eV": 1.91, "below_conduction_band_eV": 0.36}], "formation_energy_with_fermi_level_at_valence_band_top_eV": {"+1": 0.26, "-1": 4.08}, "formation_energy_with_fermi_level_in_mid_gap_eV": 1.4, "growth_for_these_energies": {"favours_the_defect": "most", "chemical_potentials_from_elements_at_0_K_eV": {"F": -5.79, "O": -5.01}, "in_equilibrium_with": ["solid BaB₆ from the Materials Project", "solid BaF₂ from the Materials Project", "solid Ba₄P₃ from the Materials Project"]}}, "ground_state": {"method": "r²SCAN", "program": "our DFT code", "energy_above_hull_meV_per_atom": 0, "magnetic_order": "none"}, "notes_on_the_results": {"notes": ["Aligned by the mean electrostatic potential, HSE06's valence-band top lies 0.34 eV below r²SCAN's, and its conduction-band bottom 0.21 eV above r²SCAN's, whose gap is 1.73 eV with the supercell's settings. Unless it is said below, a deep level stays put while those edges move, so its depth changes by that edge's shift.", "The formation energies and levels are from single points in our DFT code with r²SCAN, at the same k-point, on the structures that VASP relaxed: the perfect cell's and the defect's at charges of +1 and −1. The elements' energies are our DFT code's too, as the chemical potentials are. The structures, the spins and the orbitals that decide which states count are VASP's. So are r²SCAN's own gap and band edges above.", "The level (+1/−1) takes more than one electron at once (negative U), and there the charge 0 lies 0.31 eV higher by a hydrogen-like estimate.", "At a charge of +1, it has 1 B at 1.49 Å, where O had 1 B at 1.39 Å. At a charge of −1, it has 1 B at 2.40 Å, 4 Ba at 2.48 to 2.74 Å and 4 O at 2.79 to 2.83 Å, where O had 1 B at 1.39 Å, 2 O at 2.40 Å and 3 Ba at 2.73 to 2.76 Å, and lies 0.5 Å off the site, and one B atom has moved 0.8 Å away from the defect's site."]}, "run_times": {"this_property": ["Our DFT code, r²SCAN single point, 4 runs: from 7 s (16 atoms, 32 k-points) to 30 s (48 atoms, 1 k-point) on 4 vCPUs, summing to 78 s.", "Our DFT code, HSE06 single point with band energies (16 atoms, 32 k-points, bands at 1 k-point): 40 s on 16 vCPUs (AMD EPYC).", "Our DFT code, r²SCAN single point with band energies (16 atoms, 81 k-points, bands at 4 k-points): 11 s on 4 vCPUs (AMD EPYC).", "Our DFT code, r²SCAN DFPT Γ-point phonons, permittivity and Born charges with their ground state (16 atoms, 50 k-points, further k-points of its own for the field's response): 51 s on 16 vCPUs (AMD EPYC).", "pydefect, finite-size charge corrections, 9 runs: 2 s each on 4 vCPUs, summing to 18 s.", "Its runs, timed or not, include those on the perfect crystal, and any on an element, but not those behind its hull of competing phases."]}}